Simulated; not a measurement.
{"formula": "Pd2AuGa8", "space_group": "C2/m", "property": "optical response and colour of a metal", "method": {"name": "r²SCAN", "program": "dft", "known_error": "In our tests on 21 metals, its reflectance near 633 nm missed the measured one by 4 percentage points in the median, but by 19 to 28 in copper, TiN and AuAl₂, and in an earlier test by 38 in VN."}, "notes": ["The spectrum is that of independent particles, without local fields or spin–orbit coupling. The free electrons' damping isn't calculated, but taken as 0.1 eV. The transitions between bands are smeared by 0.1 eV, and their lifetimes, which would smooth peaks and dips, are left out.", "A reflectance is a flat surface's at normal incidence, and the colour is that of its mirror reflection in daylight. They and ε are means over polarisations. The film is free-standing and has that mean ε, and the sunlight is AM1.5G. The sphere is far smaller than the wavelength, and a value for a range is a mean over photon energy.", "The lowest plasmon is taken as the first energy at which ε₁ rises through zero with an ε₂ under 2, or under 5 if that zero is sharp. The strongest peak of energy loss can lie far higher. Over 8 eV ε₁ often grazes zero, so the plasmon can be many eV wide, and another zero could have counted. Its energy hasn't been tested against measurement."], "values": {"unscreened_plasma_energy_of_free_electrons_eV": 5.3, "least_unscreened_plasma_energy_over_polarisations_eV": 4.13, "polarisation_of_plasmon_and_onset": "in the direction in which the crystal conducts best", "lowest_plasmon_eV": 14.5, "interband_onset_eV": null, "reflectance_percent": {"450 nm": 70, "550 nm": 71, "633 nm": 71, "650 nm": 70}, "permittivity_at_633_nm": {"ε1": -15, "ε2": 39}, "interband_ε2": {"0.5 eV": 67, "0.75 eV": 59, "1 eV": 57, "1.25 eV": 58, "1.5 eV": 49, "2 eV": 37, "3 eV": 16, "5 eV": 6.0}, "plasmonic_quality_−ε1/ε2_at_633_nm": 0.38, "colour_CIELAB": {"L*": 87, "a*": -1, "b*": 1, "C*": 1}, "sunlight_absorbed_by_an_opaque_piece_percent": 29, "daylight_through_a_10_nm_film_percent": 11, "width_of_hyperbolic_range_eV": 0.0, "absorption_of_a_small_sphere_in_water_um2_per_um3": {"400 to 700 nm": 9.2, "700 to 1350 nm": 2.7}, "mean_interband_ε2_from_800_to_2500_nm": 58}, "structure": {"cell": {"a": 6.963, "b": 14.873, "c": 4.8, "beta": 133.28}, "sites": [["Pd", "4g", 0, 0.3426, 0], ["Au", "2a", 0, 0, 0], ["Ga", "4h", 0, 0.0997, 0.5], ["Ga", "4i", 0.4538, 0, 0.7045], ["Ga", "8j", 0.2489, 0.3134, 0.755]], "relaxed_in": "r²SCAN", "starting_structure": "a calculated one from the Alexandria database"}, "ground_state": {"method": "r²SCAN", "program": "dft", "energy_above_hull_meV_per_atom": 74, "magnetic_order": "none"}, "notes_on_the_results": {"notes": ["The free electrons' plasma energy is 5.30 eV (5.9 at 6° from a, 5.7 nearly perpendicular to the ab plane and 4.1 along b). The plasmon is given for light polarised in the direction in which the crystal conducts best. With the transitions between bands, the lowest plasmon lies at 14.50 eV, where that polarisation's ε₁ rises through zero and ε₂, with the free electrons' part, is 0.68.", "For light polarised in the direction in which the crystal conducts best, the ε₂ of the transitions between bands is already over 1 at 0.3 eV, the lowest energy that is looked at, so no onset is given. A clear window, in which it stays under 1 just above the plasmon, is looked for only where the plasmon lies under 5 eV.", "At 633 nm, depending on the polarisation, the reflectance runs from 69 to 73%, a contrast of 4 points.", "The absorption of a small sphere of it in water has no strong, clear peak between 0.5 and 5 eV, but rises to 84 μm² per μm³ by 5 eV. The sphere's plasmon needs ε₁ near −3.5 and a small ε₂.", "From 0.44 eV to 1.37 eV, ε₁ is negative for one polarisation and positive for another. But to count as hyperbolic it has to be larger in size than ε₂ in both, and no such range is 0.05 eV wide. Within that stretch it comes nearest at 0.86 eV, where ε is −25 + 61i at 3° from a and 28 + 71i along b."]}, "run_times": {"this_property": ["r²SCAN single point with independent-particle optics (11 atoms, 360 k-points, 180-point k-mesh for the optics, 147 bands, k·p interpolation between the k-points): 59 s on 16 vCPUs (AMD EPYC)."]}}